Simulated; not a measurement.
{"formula": "Ra3Yb4O9", "space_group": "R32", "property": "Bader charges", "method": {"name": "r²SCAN, with Bader's analysis of the density", "program": "our DFT code", "known_error": "In our tests on over 100 crystals, our DFT code's and VASP's mean charges of an element differed by 0.01 e in the median, and by about 0.3 e at most, in perchlorates, where our DFT code's match a calculation with all the electrons."}, "notes": ["Sites are numbered by element in the order of the structure's list, and are given only where an element's atoms differ by 0.05 e or more.", "A Bader charge is not an oxidation state: in a salt it's usually smaller, and in an alloy it also counts how the atoms share the space.", "Our own script averages the atoms' charges, and gives any maximum of the density on a bond between two like atoms of a non-metal or metalloid to those atoms.", "The values leave out spin–orbit coupling.", "The remaining notes are on the crystal's structure and ground state.", "Nearly all the compounds of Ra from which the hull is built are copies of like elements' compounds, so a missing competing phase is likelier than usual.", "r²SCAN binds trivalent Yb too weakly, by about 0.6 eV for each Yb atom beyond its usual error, and divalent YbCl₂ by 0.4, in our tests against measurement. It also puts Yb's filled 4f levels too high, which narrows the gap of a compound of divalent Yb or closes it.", "Beside the open 4f shell of trivalent Ce, Eu or Yb, the gap in r²SCAN usually opens at the 4f levels, and was 4 to 8 times too narrow in our tests on five oxides.", "r²SCAN can choose the wrong magnetic order, or give one to a crystal that really has none."], "caution": "The crystal's structure or ground state is in some doubt; see the notes after the results.", "structure": {"cell": {"a": 6.077, "c": 25.164}, "sites": [["Ra", "3a", 0, 0, 0], ["Ra", "6c", 0, 0, 0.4199], ["Yb", "6c", 0, 0, 0.1579], ["Yb", "6c", 0, 0, 0.2816], ["O", "9d", 0.4932, 0, 0], ["O", "18f", 0.0117, 0.5107, 0.4437]], "relaxed_in": "r²SCAN", "starting_structure": "a guess, made by putting other elements into another crystal's structure, with its cell estimated from like compounds, by learned potentials and a fit to DFT's volumes"}, "values": {"mean_charges_e": {"Ra": 1.56, "Yb": 2.08, "O": -1.45}, "charges_of_unlike_sites_e": {"Ra1": 1.6, "Ra2": 1.55}, "mean_basin_volumes_Å3": {"Ra": 28.0, "Yb": 12.4, "O": 15.0}}, "ground_state": {"method": "r²SCAN", "program": "our DFT code", "energy_above_hull_meV_per_atom": 0, "magnetic_order": "ferromagnetic", "kind_of_order_is_decided_in_this_method": false}, "notes_on_the_results": {"notes": ["The remaining notes are on the crystal's structure and ground state.", "The crystal's structure is within 0.1 Å of space group R-3m.", "The magnetic order is undecided, since the lowest states are too close to rank with confidence.", "A distortion to a lower symmetry shifts atoms by up to 0.03 Å, which is averaged out in the structure that is given."]}, "run_times": {"this_property": ["Our DFT code, r²SCAN single point with Bader charges (16 atoms, 144 k-points, spin-polarised): 11 min on 16 vCPUs (Intel Xeon)."]}}